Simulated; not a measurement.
{"formula": "IrIBr6", "space_group": "C2/m", "property": "plasma frequency and Fermi velocity", "method": {"name": "r²SCAN+rVV10", "program": "The DFT code and BoltzTraP2 26.3.1", "known_error": "In our tests on 28 metals, its plasma frequencies missed the measured ones by 13% in the median and were mostly too high, most of all in the magnets Fe and FeSn, at 1.7 and 2.6 times the measured."}, "notes": ["BoltzTraP2 interpolated the bands from 223 irreducible k-points. The sums over the Fermi surface are at 300 K, without spin–orbit coupling. The plasma frequency is Drude's, unscreened. All electrons are taken to have one mean free path λ, which isn't calculated. Correlations that make electrons heavier are left out."], "caution": "The crystal's structure or ground state is in some doubt; see the notes after the results.", "structure": {"cell": {"a": 6.146, "b": 11.037, "c": 8.071, "beta": 88.87}, "sites": [["Ir", "2a", 0, 0, 0], ["I", "2c", 0, 0, 0.5], ["Br", "4i", 0.2679, 0, 0.766], ["Br", "8j", 0.2108, 0.156, 0.1415]], "relaxed_in": "r²SCAN+rVV10", "starting_structure": "a calculated one from the Alexandria database"}, "values": {"plasma_frequency_eV": 1.77, "rms_fermi_velocity_1e5_m_per_s": 2.47, "resistivity_times_mean_free_path_1e-16_ohm_m2": 41.4, "lowest_plasma_frequency_eV": 1.06, "highest_plasma_frequency_eV": 2.09, "resistivity_times_mean_free_path_along_best_axis_1e-16_ohm_m2": 31.1, "resistivity_times_mean_free_path_along_worst_axis_1e-16_ohm_m2": 101}, "ground_state": {"method": "r²SCAN+rVV10", "program": "dft", "energy_above_hull_meV_per_atom": 105, "magnetic_order": "none"}, "notes_on_the_results": {"notes": ["The plasma frequency is 2.09 eV along b, 1.96 at 20° from the normal to the ab plane and 1.06 at 20° from a, with a root mean square of 1.77. On their own k-mesh, these sums have 0.67 states per eV and atom at the Fermi level.", "The resistivity times λ is 31.1 × 10⁻¹⁶ Ω m² along b, 32.8 at 15° from the normal to the ab plane and 101 at 15° from a, with a harmonic mean of 41.4.", "The remaining notes are on the crystal's structure and ground state.", "In our runs, under 1% of the halogen-rich crystals that began from a measured structure were metals without moments. So the real crystal may distort, split its valences or take moments, and have a gap, though HSE06 seldom opened one in such a metal's own structure."]}, "run_times": {"this_property": ["r²SCAN+rVV10 single point with band energies, 3 runs (8 atoms, 180 k-points): from 15 s (bands at 90 k-points) to 24 s (bands at 320 k-points) on 16 vCPUs (Intel Xeon), summing to 56 s.", "BoltzTraP2, band interpolation and Boltzmann transport, 2 runs (8 atoms, 4 bands): 2 s (90 irreducible k-points) and 2 s (223 irreducible k-points) on 4 vCPUs (AMD EPYC).", "Together these used 15 vCPU-minutes."]}}